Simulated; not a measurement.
{"formula": "C20H18Br4Cl2I2N2O2", "space_group": "P-1", "property": "orbital make-up of the electronic states", "method": {"name": "r²SCAN+rVV10, with Löwdin's projections of the states", "program": "our DFT code", "known_error": "In our tests on 61 crystals, our DFT code and VASP agreed within 0.05 eV on a centre and 1 point on a share nine times in ten, but another choice of orbitals often changes a share by 10 to 60% of itself, and typically moves a centre by 0.1 eV, or by 0.3 for an early metal's d and 0.7 for a metal's p."}, "notes": ["Our DFT code projects the states on free atoms' orbitals, made orthogonal by Löwdin's method, and our own script averages over energy, so counts and shares are approximate.", "A shell's centre is the mean energy of the middle 80% of its filled states, over all its element's atoms, and its marks are the means around their 10% and 90% points. Its count includes its share of the bonds, so a formally empty shell has one too.", "What a shell has below the lowest energy that is counted, as in the 2s bands of N, O and F, is left out, so its count can be short.", "Energies are from the valence-band top, and states are counted down to −12 eV. A shell may have gaps between its marks, so its centre is a mean and needn't be a level. Weight in a distant band can pull a mark far out, and the centre too.", "The shares of the highest filled and the lowest empty state are means over any states that are degenerate with them. Those within 0.3 eV can differ, since a flatter band nearby can outweigh that state.", "The rest of the states lies in shells that aren't named, such as most elements' outer s, or in no orbital, as between the atoms.", "These states are calculated without spin–orbit coupling, which would split Br 4p and I 5p.", "The remaining notes are on the crystal's structure and ground state.", "With spin–orbit coupling a gap in r²SCAN+rVV10 is usually too narrow, so it needn't be nearer the real one than the gap without."], "caution": "The crystal's structure or ground state is in some doubt; see the notes after the results.", "values": {"filled_shells": {"C 2p": {"electrons_per_atom": 2.5, "centre_eV": -5.62, "lower_mark_eV": -9.1, "upper_mark_eV": -2.3}, "H 1s": {"electrons_per_atom": 0.6, "centre_eV": -5.87, "lower_mark_eV": -9.7, "upper_mark_eV": -3.6}, "O 2p": {"electrons_per_atom": 4.5, "centre_eV": -4.09, "lower_mark_eV": -7.4, "upper_mark_eV": -1.4}, "N 2p": {"electrons_per_atom": 2.5, "centre_eV": -6.52, "lower_mark_eV": -9.7, "upper_mark_eV": -3.1}, "I 5p": {"electrons_per_atom": 5.6, "centre_eV": -0.15, "lower_mark_eV": -0.5, "upper_mark_eV": 0.0}, "Br 4p": {"electrons_per_atom": 4.9, "centre_eV": -2.8, "lower_mark_eV": -5.9, "upper_mark_eV": -1.2}, "Cl 3p": {"electrons_per_atom": 5.0, "centre_eV": -3.74, "lower_mark_eV": -7.0, "upper_mark_eV": -1.9}}, "shares_within_0.3_eV_of_the_valence_band_top_percent": {"I 5p": 89, "C 2p": 4, "Br 4p": 2, "O 2p": 1, "the rest": 2}, "shares_within_0.3_eV_of_the_conduction_band_bottom_percent": {"C 2p": 53, "O 2p": 30, "Br 4p": 7, "I 5p": 7, "the rest": 3}, "shares_of_the_highest_filled_state_percent": {"I 5p": 87, "C 2p": 6, "O 2p": 3, "Br 4p": 2, "the rest": 2}, "shares_of_the_lowest_empty_state_percent": {"C 2p": 54, "O 2p": 31, "Br 4p": 6, "I 5p": 4, "the rest": 3}}, "structure": {"cell": {"a": 8.352, "b": 8.985, "c": 9.19, "alpha": 107.67, "beta": 93.3, "gamma": 95.72}, "sites": [["C", "2i", 0.0397, 0.3874, 0.2902], ["C", "2i", 0.1077, 0.8787, 0.7828], ["C", "2i", 0.1313, 0.203, 0.3997], ["C", "2i", 0.164, 0.5, 0.3721], ["C", "2i", 0.2405, 0.9011, 0.6832], ["C", "2i", 0.2607, 0.3108, 0.4792], ["C", "2i", 0.2762, 0.4623, 0.4681], ["C", "2i", 0.3385, 0.4221, 0.9586], ["C", "2i", 0.3936, 0.556, 0.9036], ["C", "2i", 0.4402, 0.3641, 0.0405], ["H", "2i", 0.0514, 0.5913, 0.7869], ["H", "2i", 0.052, 0.9862, 0.829], ["H", "2i", 0.1146, 0.0829, 0.402], ["H", "2i", 0.1523, 0.8403, 0.8777], ["H", "2i", 0.1749, 0.6154, 0.3562], ["H", "2i", 0.1951, 0.9313, 0.5833], ["H", "2i", 0.2997, 0.7951, 0.6443], ["H", "2i", 0.3319, 0.9963, 0.7503], ["H", "2i", 0.3751, 0.5482, 0.5328], ["O", "2i", 0.3113, 0.5911, 0.808], ["N", "2i", 0.0251, 0.2431, 0.3065], ["I", "2i", 0.2728, 0.8406, 0.2043], ["Br", "2i", 0.1228, 0.3311, 0.8938], ["Br", "2i", 0.383, 0.1846, 0.1001], ["Cl", "2i", 0.4054, 0.2509, 0.5822]], "relaxed_in": "r²SCAN+rVV10", "starting_structure": "a measured one from the Crystallography Open Database"}, "ground_state": {"method": "r²SCAN+rVV10", "program": "our DFT code", "energy_above_hull_meV_per_atom": 277, "magnetic_order": "none"}, "notes_on_the_results": {"notes": ["The remaining notes are on the crystal's structure and ground state.", "Its volume ends 6% smaller than in the measured structure from which it began. The calculation leaves out thermal and zero-point expansion.", "In our tests on crystals of molecules, so narrow a gap in r²SCAN+rVV10 was typically 25 to 40% narrower than HSE06's, which may itself be too narrow."]}, "run_times": {"this_property": ["Our DFT code, r²SCAN+rVV10 single point with density of states (50 atoms, 3×3×3 k-mesh, 7×7×7 k-mesh for the density of states): 2.2 min on 16 vCPUs (AMD EPYC)."]}}